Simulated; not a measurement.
{"formula": "TaGe2", "space_group": "P6_422", "property": "electric field gradients and quadrupole couplings", "method": {"name": "r²SCAN", "program": "dft", "known_error": "In our tests on 74 crystals, 83 quadrupole couplings of various elements lay typically 10% from the measured ones, and within 25% four times in five, though small ones can be far off."}, "notes": ["The gradients are for atoms at rest. Vzz is the tensor's principal value of largest size. A coupling is the size of eQVzz/h, for the isotope's tabulated quadrupole moment Q (Stone, IAEA, INDC(NDS)-0833, 2021).", "Spin–orbit coupling is left out, which can move the gradients at and beside Ta. In our tests it moved some heavy elements' by next to nothing, and Bi's in Bi₂Se₃ by over half."], "caution": "Some of these results are doubtful; see the notes after them.", "values": {"sites": {"Ta": {"Vzz_1e21_V_per_m2": 4.94, "asymmetry": 0.56, "isotope": "181Ta", "quadrupole_coupling_size_MHz": 379, "highest_NQR_line_MHz": 78.5}, "Ge": {"Vzz_1e21_V_per_m2": -9.3, "asymmetry": 0.64, "Vzz_axis": "at 66° to its shortest bond (to Ge)", "isotope": "73Ge", "quadrupole_coupling_size_MHz": 44.1, "highest_NQR_line_MHz": 7.09}}}, "structure": {"cell": {"a": 4.97, "c": 6.744}, "sites": [["Ta", "3c", 0.5, 0, 0], ["Ge", "6i", 0.1636, 0.3272, 0]], "relaxed_in": "r²SCAN", "starting_structure": "a calculated one from the Alexandria database"}, "ground_state": {"method": "r²SCAN", "program": "dft", "energy_above_hull_meV_per_atom": 26, "magnetic_order": "none"}, "notes_on_the_results": {"notes": ["By Löwdin's projections, Ge's p orbital along the axis of Vzz holds 1.01 electrons, and the two across it 0.87 each on average. These counts move charge from anions to cations, so they compare only between sites with like neighbours, and to about 0.03 electron. In our tests an imbalance of under 0.2 electron followed the gradient poorly.", "At Ta, a coarser mesh of k-points may change the gradient by up to a quarter, or by 0.04 × 10²¹ V/m² where it is small."]}, "run_times": {"this_property": ["r²SCAN single point with electric field gradients (9 atoms, 3,468 k-points): 13 s on 16 vCPUs (AMD EPYC).", "r²SCAN single point with electric field gradients (9 atoms, 1,690 k-points): 29 s on 4 vCPUs (AMD EPYC).", "r²SCAN single point (9 atoms, 800 k-points): 26 s on 4 vCPUs (AMD EPYC).", "Together these used 7.1 vCPU-minutes."]}}